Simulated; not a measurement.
{"material": "amorphous SiO₂/largely crystalline HfO₂ with an oxide layer of 75% Sn and 25% Sc", "family": "dipole layers between amorphous silica and largely crystalline hafnia", "design": {"dopant": "Sc", "codopant": "Sn", "share": 75}, "added_cations_1e14_per_cm2": {"Sc": 1.81, "Sn": 5.44}, "method": "Learned potentials made this structure. NEP89 quenched the two films, and PET-MAD relaxed them, and then, with every mass set to 25 u, melted the middle of the stack at 5000 K, held it at 3200 K for 4.5 ps, cooled it to 1400 K in 9 ps and then to 100 K, and relaxed it. r²SCAN at 500 eV (PAW, Γ point, dipole correction) then relaxed it for up to 12 steps, towards 0.12 eV/Å. Atoms tagged 0 stayed where the potentials put them, and those tagged 2 moved as one body. The undoped stacks' and crystalline oxides' values were calculated beforehand in the DFT code, with the same PAW files. A threshold shift is the vacuum step of a blank, which is the same stack with a layer of HfO₂, less this stack's.", "check_against_measurements": "This method missed its check: for six elements, differences between mean shifts were 0.32 V off, where 0.25 was allowed and predicting no change gives 0.44. That supports a large change's direction, and not its size. The other quantities are unchecked. Measured with Sc alone, in other stacks: −0.05 V for a whole film of its oxide, with fixed charge taken out (Adachi et al., ECS Transactions 11(4), 157, 2007). No measured shift was compared for Sn.", "limits": "There is no silicon channel, gate metal or fixed charge, and the layer was put at the interface by hand. The potentials have no explicit long-range electrostatics. PET-MAD's energies favour large dipoles more than r²SCAN's do, so it probably exaggerates differences between layers. The slab's free faces can set its gap. The melt's height is fixed by an assumed volume for each oxide, which the added thickness mostly repeats.", "note": "This is one small glass. Its step scatters from glass to glass by 0.6 to 1.2 V, depending on the layer, so only the mean of many is a prediction. A state's shares are as the DFT code divides it among the atoms, and another division would give other shares.", "zero_of_the_shifts": "The blank only adds HfO₂ to HfO₂, which should shift nothing, yet its vacuum step lies 0.26 ± 0.05 V from that of the stack with no layer, for an unknown cause. So the zero of these shifts is unsure by about that much, and those from the blank were mostly more negative than the measured ones. This layer's mean shift is negative from the blank and positive from the stack with no layer, so the calculation doesn't show which way it moves a threshold.", "threshold_shift_of_all_cells_V": {"mean": -0.063, "standard_error": 0.071, "cells": 120, "mean_from_the_stack_with_no_layer": 0.221}, "r2SCAN": {"vacuum_step_hafnia_less_silica_eV": -0.125, "slab_gap_eV": 2.317, "highest_filled_state_shares": {"O": 0.94, "Si": 0.0, "Hf": 0.06, "Sn": 0.0, "Sc": 0.0}, "lowest_empty_state_shares": {"O": 0.57, "Si": 0.02, "Hf": 0.04, "Sn": 0.35, "Sc": 0.02}, "threshold_shift_V": -1.705, "largest_force_left_eV_per_angstrom": 0.114, "dopants": {"Sc": {"effective_coordination_number": 3.86, "oxygen_bond_angstrom": 1.998, "share_of_its_oxygens_on_Si": 0.33, "share_of_its_oxygens_on_Hf": 0.44}, "Sn": {"effective_coordination_number": 5.36, "oxygen_bond_angstrom": 2.071, "share_of_its_oxygens_on_Si": 0.23, "share_of_its_oxygens_on_Hf": 0.65}}, "Si_O_Si_bridges": 45, "oxygens_on_one_Si": 6, "O_O_bonds": 0}, "structure_from_the_learned_potentials": {"cell_angstrom": [10.5, 10.5, 29.0], "elements": "O O Si O O Si O O O O Si Si O Si O O Si Si Si O Si O O O Si Si O O O O Si Si O O O O Si O O O O O Si O Si Si O Si O O O O Si O O O O O O O O Si O Si Si Si O O Si O O O O O Hf O O O O O O Hf Hf Hf Hf O Hf Hf O O O O O O O Hf O Hf O O O O O O Hf O Hf Hf O O Hf O Hf O O O O O Hf Hf Hf O O Hf O O O Hf O O O Hf Hf O O Hf O O O O Hf Hf O O Sn O O O O Sn Sn Sn O O Sc O O O O O Sn O O Sc O Sn O", "tags": "10011100110111100111001010010100011010000001010000110001011001111111010121122121211112211111222221211221122211222122111111112222111221221211222211111111111111111111111", "positions_angstrom": [[1.968, 7.419, 10.228], [4.109, 6.675, 7.469], [1.584, 4.051, 7.992], [8.806, 10.055, 12.196], [7.638, 5.886, 10.936], [1.435, 5.912, 10.564], [2.352, 7.379, 5.716], [8.678, 5.124, 7.609], [6.151, 1.505, 12.439], [8.998, 3.511, 9.748], [1.629, 8.667, 6.436], [9.02, 6.166, 11.731], [4.303, 10.382, 12.596], [1.446, 8.819, 9.604], [6.372, 8.702, 11.947], [1.655, 8.47, 8.063], [7.398, 9.168, 8.525], [4.528, 1.419, 12.046], [7.764, 8.929, 12.747], [2.314, 5.638, 11.932], [3.836, 0.393, 6.294], [2.869, 3.189, 7.524], [7.311, 9.4, 14.229], [0.127, 3.354, 7.828], [3.822, 6.212, 12.319], [7.943, 5.652, 6.245], [7.91, 9.407, 5.425], [10.464, 9.12, 10.193], [6.96, 10.434, 7.605], [4.165, 1.471, 10.456], [5.672, 6.67, 7.889], [6.789, 10.482, 5.984], [5.194, 10.15, 5.744], [3.872, 2.643, 12.818], [3.879, 7.851, 12.34], [5.534, 3.272, 6.65], [9.315, 10.154, 10.658], [0.074, 8.82, 5.948], [6.182, 8.06, 8.585], [6.534, 6.389, 6.558], [7.602, 4.289, 5.373], [2.514, 9.981, 6.042], [3.943, 3.288, 6.295], [4.641, 9.473, 10.162], [9.007, 8.393, 6.151], [4.791, 9.05, 11.747], [3.984, 0.674, 7.9], [2.973, 6.073, 6.463], [8.116, 2.613, 7.276], [3.692, 1.853, 5.54], [0.43, 3.139, 11.803], [1.685, 4.659, 9.549], [9.042, 3.619, 8.124], [3.614, 4.779, 5.641], [7.008, 1.477, 5.34], [4.902, 5.901, 11.142], [8.846, 6.849, 5.598], [2.262, 10.212, 9.808], [8.433, 2.66, 12.108], [8.65, 8.45, 7.75], [5.913, 5.393, 8.857], [3.781, 0.213, 9.484], [9.835, 1.152, 10.395], [9.608, 2.64, 10.997], [6.89, 2.965, 12.332], [6.197, 5.24, 10.469], [4.267, 5.561, 13.716], [6.267, 3.715, 11.034], [7.038, 2.917, 6.11], [7.939, 9.76, 9.894], [1.665, 5.462, 7.214], [6.576, 3.691, 13.779], [0.221, 5.957, 23.654], [1.021, 1.274, 15.079], [2.605, 4.078, 19.586], [7.861, 7.698, 21.645], [5.141, 0.703, 21.84], [5.963, 7.666, 16.709], [7.906, 2.446, 23.599], [3.803, 9.41, 19.9], [0.216, 2.457, 23.659], [5.045, 9.343, 17.982], [2.479, 7.892, 19.564], [2.378, 7.733, 16.197], [5.074, 6.022, 17.535], [0.214, 9.459, 23.66], [6.614, 4.197, 23.226], [7.784, 7.497, 19.557], [9.05, 9.401, 20.011], [1.036, 4.895, 18.495], [6.349, 10.107, 16.579], [4.408, 4.363, 18.546], [7.862, 4.195, 21.641], [7.906, 9.443, 23.605], [5.141, 4.202, 21.836], [1.363, 7.708, 23.231], [10.391, 0.705, 21.843], [2.271, 0.83, 19.505], [2.611, 7.714, 21.644], [3.836, 2.339, 19.897], [9.118, 0.656, 18.068], [7.861, 0.694, 21.647], [5.141, 7.706, 21.838], [8.943, 2.502, 19.974], [4.823, 2.535, 17.9], [10.389, 7.707, 21.844], [4.026, 2.453, 22.126], [6.612, 7.698, 23.23], [3.043, 5.777, 16.455], [7.587, 1.787, 15.812], [1.361, 0.707, 23.234], [7.911, 5.942, 23.6], [9.277, 2.452, 22.128], [6.586, 9.396, 19.236], [5.465, 2.451, 23.654], [2.657, 9.459, 23.604], [0.268, 5.146, 15.269], [1.275, 2.492, 19.772], [9.549, 4.051, 18.84], [10.254, 9.42, 18.264], [9.816, 1.309, 16.179], [1.195, 9.549, 19.796], [3.838, 7.667, 18.01], [7.814, 0.72, 19.533], [2.612, 4.205, 21.64], [2.662, 5.958, 23.595], [2.659, 2.46, 23.602], [9.279, 5.951, 22.128], [1.222, 7.922, 17.812], [8.743, 7.996, 17.874], [3.175, 6.025, 20.052], [9.275, 9.454, 22.131], [6.61, 0.698, 23.231], [6.214, 6.446, 19.08], [5.468, 5.951, 23.65], [4.029, 5.954, 22.122], [9.099, 5.902, 19.9], [10.391, 4.202, 21.842], [2.237, 3.664, 14.685], [3.882, 0.633, 17.941], [1.366, 4.205, 23.229], [4.024, 9.455, 22.129], [5.464, 9.45, 23.657], [2.612, 0.712, 21.647], [0.395, 3.747, 13.712], [1.115, 7.799, 14.776], [9.376, 2.918, 14.702], [1.18, 0.397, 17.606], [3.376, 9.482, 15.997], [7.676, 3.801, 15.636], [2.621, 0.868, 16.193], [4.306, 3.714, 14.482], [8.281, 6.83, 15.305], [8.124, 4.415, 17.461], [6.243, 0.65, 14.982], [8.743, 7.582, 12.576], [4.523, 1.82, 15.526], [2.739, 2.799, 17.258], [5.594, 4.234, 16.17], [10.315, 6.145, 10.756], [7.752, 8.535, 16.153], [10.394, 3.022, 17.189], [9.511, 5.267, 12.998], [9.975, 6.795, 14.445], [9.473, 9.715, 16.076], [1.525, 4.285, 16.587], [6.413, 1.803, 18.692]]}, "structure_after_r2SCAN": {"cell_angstrom": [10.5, 10.5, 29.0], "elements": "O O Si O O Si O O O O Si Si O Si O O Si Si Si O Si O O O Si Si O O O O Si Si O O O O Si O O O O O Si O Si Si O Si O O O O Si O O O O O O O O Si O Si Si Si O O Si O O O O O Hf O O O O O O Hf Hf Hf Hf O Hf Hf O O O O O O O Hf O Hf O O O O O O Hf O Hf Hf O O Hf O Hf O O O O O Hf Hf Hf O O Hf O O O Hf O O O Hf Hf O O Hf O O O O Hf Hf O O Sn O O O O Sn Sn Sn O O Sc O O O O O Sn O O Sc O Sn O", "tags": "10011100110111100111001010010100011010000001010000110001011001111111010121122121211112211111222221211221122211222122111111112222111221221211222211111111111111111111111", "positions_angstrom": [[1.909, 7.416, 10.215], [4.109, 6.675, 7.469], [1.584, 4.051, 7.992], [8.73, 9.983, 12.204], [7.572, 5.861, 10.844], [1.373, 5.909, 10.552], [2.352, 7.379, 5.716], [8.678, 5.124, 7.609], [6.004, 1.522, 12.471], [8.958, 3.494, 9.733], [1.629, 8.667, 6.436], [8.932, 6.105, 11.668], [4.232, 10.354, 12.555], [1.394, 8.818, 9.6], [6.286, 8.653, 11.801], [1.655, 8.47, 8.063], [7.398, 9.168, 8.525], [4.41, 1.405, 12.02], [7.632, 8.867, 12.679], [2.257, 5.626, 11.892], [3.836, 0.393, 6.294], [2.869, 3.189, 7.524], [7.035, 9.328, 14.109], [0.127, 3.354, 7.828], [3.741, 6.203, 12.289], [7.943, 5.652, 6.245], [7.91, 9.407, 5.425], [10.412, 9.093, 10.193], [6.96, 10.434, 7.605], [4.104, 1.456, 10.424], [5.672, 6.67, 7.889], [6.789, 10.482, 5.984], [5.194, 10.15, 5.744], [3.674, 2.594, 12.769], [3.796, 7.842, 12.318], [5.534, 3.272, 6.65], [9.264, 10.116, 10.68], [0.074, 8.82, 5.948], [6.182, 8.06, 8.585], [6.534, 6.389, 6.558], [7.602, 4.289, 5.373], [2.514, 9.981, 6.042], [3.943, 3.288, 6.295], [4.527, 9.434, 10.111], [9.007, 8.393, 6.151], [4.706, 9.02, 11.692], [3.984, 0.674, 7.9], [2.973, 6.073, 6.463], [8.116, 2.613, 7.276], [3.692, 1.853, 5.54], [0.296, 3.036, 11.826], [1.652, 4.655, 9.541], [9.042, 3.619, 8.124], [3.614, 4.779, 5.641], [7.008, 1.477, 5.34], [4.842, 5.9, 11.13], [8.846, 6.849, 5.598], [2.179, 10.237, 9.781], [8.282, 2.567, 12.034], [8.65, 8.45, 7.75], [5.913, 5.393, 8.857], [3.71, 0.204, 9.462], [9.752, 1.108, 10.366], [9.498, 2.583, 10.978], [6.77, 2.967, 12.322], [6.126, 5.218, 10.461], [4.132, 5.552, 13.697], [6.165, 3.689, 10.999], [7.038, 2.917, 6.11], [7.895, 9.745, 9.903], [1.665, 5.462, 7.214], [6.401, 3.766, 13.696], [-0.332, 5.884, 23.5], [0.595, 1.443, 14.861], [2.157, 4.027, 19.457], [7.308, 7.625, 21.491], [4.588, 0.63, 21.686], [5.502, 7.556, 16.562], [7.352, 2.373, 23.445], [3.301, 9.359, 19.766], [-0.338, 2.384, 23.505], [4.608, 9.321, 17.864], [1.996, 7.858, 19.403], [1.953, 7.715, 16.038], [4.565, 5.977, 17.463], [-0.339, 9.386, 23.506], [6.06, 4.124, 23.073], [7.305, 7.408, 19.419], [8.555, 9.314, 19.844], [0.6, 4.878, 18.393], [5.912, 9.983, 16.412], [3.96, 4.261, 18.409], [7.308, 4.122, 21.487], [7.352, 9.37, 23.451], [4.587, 4.129, 21.683], [0.81, 7.635, 23.077], [9.837, 0.632, 21.689], [1.74, 0.806, 19.348], [2.058, 7.641, 21.49], [3.304, 2.253, 19.75], [8.644, 0.581, 17.934], [7.308, 0.621, 21.493], [4.587, 7.632, 21.685], [8.412, 2.41, 19.824], [4.363, 2.448, 17.724], [9.835, 7.634, 21.69], [3.472, 2.38, 21.972], [6.058, 7.625, 23.076], [2.607, 5.756, 16.374], [7.146, 1.754, 15.768], [0.808, 0.634, 23.08], [7.357, 5.869, 23.446], [8.723, 2.379, 21.974], [6.115, 9.294, 19.104], [4.911, 2.378, 23.5], [2.103, 9.386, 23.45], [-0.166, 4.952, 15.218], [0.736, 2.471, 19.584], [9.138, 3.953, 18.766], [9.75, 9.332, 18.073], [9.364, 1.258, 16.094], [0.703, 9.514, 19.584], [3.369, 7.686, 17.847], [7.339, 0.629, 19.398], [2.059, 4.132, 21.487], [2.108, 5.884, 23.441], [2.106, 2.387, 23.448], [8.725, 5.878, 21.974], [0.76, 7.876, 17.62], [8.27, 7.889, 17.716], [2.743, 5.981, 19.858], [8.721, 9.381, 21.977], [6.057, 0.624, 23.077], [5.703, 6.398, 18.992], [4.915, 5.878, 23.497], [3.475, 5.881, 21.968], [8.612, 5.825, 19.766], [9.837, 4.129, 21.689], [1.965, 3.725, 14.609], [3.369, 0.549, 17.774], [0.813, 4.132, 23.075], [3.471, 9.382, 21.975], [4.91, 9.377, 23.503], [2.058, 0.638, 21.493], [0.102, 3.457, 13.759], [0.708, 7.642, 14.611], [8.924, 2.813, 14.613], [0.653, 0.37, 17.337], [2.859, 9.481, 15.724], [7.308, 3.783, 15.569], [2.167, 0.848, 16.013], [3.983, 3.703, 14.42], [7.827, 6.652, 15.172], [7.709, 4.365, 17.394], [5.868, 0.593, 14.871], [8.595, 7.506, 12.533], [4.139, 1.77, 15.45], [2.273, 2.715, 17.144], [5.184, 4.165, 16.087], [10.254, 6.128, 10.73], [7.294, 8.383, 15.993], [9.947, 2.952, 17.102], [9.324, 5.135, 12.894], [9.587, 6.602, 14.398], [9.036, 9.628, 15.954], [1.136, 4.261, 16.526], [5.869, 1.591, 18.537]]}, "run_times": ["melt and quench of 2 cells with the learned potential PET-MAD, 64 runs (167 atoms): 2,119 to 5,516 s each on 4 vCPUs (AMD EPYC, Intel Xeon).", "r²SCAN relaxation, 127 runs (167 atoms): 116 to 1,240 s each on 16 vCPUs (AMD EPYC, Intel Xeon).", "HSE06 single point, 4 runs (167 atoms): 439 to 842 s each on 16 vCPUs (AMD EPYC, Intel Xeon)."]}